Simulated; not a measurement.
{"film": "amorphous In–Ga–Zn oxide (In:Ga:Zn = 1:1:4)", "defect": "an oxygen vacancy", "method": "Plane-wave PAW DFT in VASP 6.6.1, with the potentials In_d, Ga_d_GW, Zn, O and H, at 450 eV, in a periodic amorphous cell of about 72 metal atoms, made self-consistent at the one k-point (¼, ¼, ¼). Each run begins with a rough one in PBEsol, which in a charged cell gives a BRMIX warning, as it starts from neutral atoms. Every run is a single point at a structure that r²SCAN relaxed in our DFT code, in a cell that a learned potential had quenched. A defect's structure is a minimum from a search about one site. It needn't be the lowest there, nor its charge the stable one. The cell has one defect for about 100 O, and a uniform background cancels any charge. Its O are matched to the perfect film's by the least movement, which also names any vacant site, and a distance from the defect is from the nearest of that site and its H. r²SCAN and LAK are meta-GGAs, and HSE06 is a screened hybrid. A shift is a core electron's binding energy, as XPS sees it, less its element's mean in the perfect cell. An initial-state shift has no hole, and is that of the depth of r²SCAN's 1s level, for the metals too. A shift with the hole comes from the cost in total energy of taking an electron from one atom's O 1s, In 3d, Ga 2p or Zn 2p shell and out of the cell, while the valence electrons relax, without spin, and the atoms and the other core electrons are held. That cost less the 1s level's depth is set against its mean over eight O, or two atoms of that metal, drawn at random from the perfect cell, and the difference is added to the initial-state shift. A defect's cell is aligned with the perfect one on the levels of the half of the atoms that lie furthest from the defect. The atoms described are any hydroxyl's O, the nearest metal to any H on metal and, where electrons are trapped, the nearby metal or pair of metals whose spheres gain most s electrons in r²SCAN. Beside an H, those must also match the metals that hold the electrons in our DFT code. If that leaves no O or no metal, the most changed one is added, which is that within 4 Å whose 1s level the defect moves most, up or down. In, Ga and Zn count as bonded to O within 2.65, 2.35 and 2.5 Å, and to H within 2.45, 2.2 and 2.25, and H to O within 1.3.", "film's_making": "The film is modelled by 6 cubic, periodic and stoichiometric cells of 156 atoms, with no surface and no hydrogen of their own. A learned potential cooled each from a melt, at 10 K/ps from 1,900 to 700 K, at no pressure. 2 more of this film's cells were dropped for beginning to crystallise. r²SCAN relaxed the cells to zero pressure, though a cube keeps a shear stress of about 1 GPa, and aged them: it put a vacancy (neutral, and +2) or a proton at each O, or a hydride beside each metal atom, relaxed, undid that and relaxed again, and kept any form that was over 0.04 eV lower with no O–O or metal–metal bond. A wider search can still find lower ones. A sputtered or ALD film isn't made so, and its structure may differ.", "known_errors": "An initial-state shift can have the wrong sign beside a defect: in our first 450 or so defects, r²SCAN's hole added 0.4 to 1.0 eV at a hydroxyl, and took 0.3 to 1.0 eV from a metal with trapped electrons, 0.2 ± 0.1 from a hydride's metal and 0.1 ± 0.2 from an O beside a vacancy. Beside a charged defect that was alone, with no free carriers, the shifts would be roughly 0.2 eV higher for each positive charge and lower for each negative one, which can be 100% of them, and that isn't added. The few drawn atoms leave the zero of the shifts with a hole unsure by about 0.04 eV, or 8% of a shift of 0.5 eV. In five defects' cells, a cutoff of 600 eV or four k-points moved r²SCAN's shifts by at most 0.01 eV, or 2% of their mean size. Between gases, such shifts were within about 5% of those of PySCF with all electrons, though each metal had only two or three gases. No larger cell was tried, and no second code has repeated a film.", "lab_check": "Against hydroxyls' measured O 1s shifts in eight crystalline hydroxides and oxyhydroxides, r²SCAN's were 14% (0.16 eV) off on average, mostly too small, which passes our bar of 25%. LAK's and HSE06's were 12% off. In amorphous InGaZnO₄, ZnGa₂O₄ and ZnAl₂O₄, seven separations of O 1s from a metal's line, less the same in that metal's own oxide, were 92% (0.23 eV) off in r²SCAN, which misses that bar, though the sources themselves scatter by 0.1 to 0.3 eV. The shifts of metal–metal bonds in GaSe and InSe had the right sign and were 33% too small, but are too few for a test. No shift at a vacancy or a hydride was checked.", "series": "XPS shifts: oxygen vacancies in amorphous In–Ga–Zn oxide (In:Ga:Zn = 1:1:4)", "cell": {"name": "cell 2, site 98", "atoms_with_no_defect": "In12 Ga12 Zn48 O84", "side_Å": 12.43, "film's_density_g/cm³": 5.7}, "charge": "+2", "metals_about_the_vacant_site_in_the_perfect_film": "InGaZn2", "atoms_within_4_Å_of_the_defect_or_described_below,_by_their_numbers_in_this_cell,_xyz_in_Å": "the vacant site: 0.00 0.00 0.00; O 130: 0.63 0.09 1.84; Ga 23: 1.81 -0.55 0.57; Zn 53: -1.07 1.03 1.54; Zn 52: -1.65 -1.21 -1.67; In 1: 0.77 0.59 -2.48; O 107: 0.46 2.25 -1.40; O 80: 2.46 -0.03 -1.13; O 91: -1.85 0.67 -1.92; O 74: 1.61 -2.33 0.21; O 97: 0.02 -1.34 -2.68; O 140: -2.00 -2.35 -0.15; O 105: -2.35 2.01 0.46; Zn 24: -0.22 -3.18 0.49; O 89: -2.46 -0.51 2.05; Zn 31: -1.26 2.91 -0.93; O 104: -0.25 -2.69 2.37; O 131: -0.33 2.61 2.53; O 81: 3.28 -0.24 1.66; Ga 16: -3.38 -1.41 0.69; Ga 19: 1.09 -0.53 3.59; Zn 32: -3.50 1.29 -1.01; Ga 22: -1.54 -1.72 3.16; O 83: 2.55 2.99 0.68", "about_this_form": ["The film doesn't go back once this defect is undone, so its changes include a lasting rearrangement."], "atoms": [{"line": "O 1s of atom 104", "is": "the most changed O within 4 Å", "neighbours_(and_how_many_O_each_metal_has)": "Ga at 1.79 Å (4 O), Zn at 1.93 Å (4 O), Zn at 1.94 Å (4 O)", "from_the_defect_Å": 3.59, "in_the_perfect_film": "Ga at 1.87 Å (4 O), Ga at 2.01 Å (5 O), Zn at 2.06 Å (4 O), Zn at 2.08 Å (4 O)", "moved_from_there_Å": 0.45, "initial-state_shift_in_r²SCAN_eV": -0.19, "of_which_the_change_from_the_perfect_film_eV": -1.16, "shift_with_the_hole_eV": {"r²SCAN": 0.05, "LAK": 0.06, "HSE06": 0.05}}, {"line": "In 3d of atom 1", "is": "the most changed metal within 4 Å", "neighbours": "O at 2.01, 2.08, 2.10 and 2.24 Å; nearest metal Zn at 3.12 Å", "from_the_defect_Å": 2.66, "in_the_perfect_film": "O at 2.02, 2.12, 2.14, 2.17 and 2.26 Å; nearest metal Zn at 3.02 Å", "moved_from_there_Å": 0.51, "initial-state_shift_in_r²SCAN_eV": 0.45, "of_which_the_change_from_the_perfect_film_eV": 0.69, "shift_with_the_hole_eV": {"r²SCAN": 0.39, "LAK": 0.41, "HSE06": 0.43}}], "other_atoms_within_4_Å": {"columns": "the atom (and its neighbours), its distance from the defect in Å, its initial-state shift in r²SCAN, and the change in that from the perfect film, in eV", "rows": ["O 130 (Ga2Zn) 1.94 0.67 0.66", "Ga 23 (4 O, was 5 O) 1.98 0.22 0.10", "Zn 53 (4 O) 2.15 0.74 0.48", "Zn 52 (4 O, was 5 O) 2.64 0.10 0.28", "O 107 (In2Zn) 2.69 -0.31 0.42", "O 80 (InGaZn2, was InZn3) 2.70 0.70 0.74", "O 91 (Zn3, was Zn4) 2.75 0.02 0.52", "O 74 (GaZn3) 2.84 0.07 0.03", "O 97 (In2Zn2) 2.99 0.23 0.28", "O 140 (GaZn3) 3.09 0.68 0.04", "O 105 (Zn4) 3.13 0.15 0.39", "Zn 24 (4 O) 3.23 0.02 -0.34", "O 89 (Ga2Zn2) 3.24 1.21 -0.09", "Zn 31 (4 O, was 5 O) 3.31 0.07 0.19", "O 131 (GaZn3) 3.66 0.66 0.13", "O 81 (Ga2Zn, was Ga2Zn2) 3.69 0.34 -0.22", "Ga 16 (4 O) 3.73 0.37 -0.03", "Ga 19 (4 O) 3.79 0.68 0.47", "Zn 32 (4 O) 3.87 0.04 0.28", "Ga 22 (4 O) 3.91 0.06 -0.45", "O 83 (InZn3, was Zn3) 3.99 -0.10 0.19"]}, "initial-state_shifts_in_r²SCAN_of_the_cell's_83_O": {"mean_change_from_the_perfect_film_of_the_13_within_4_Å_eV": 0.15, "greatest_eV": {"here": 1.21, "at_the_same_sites_in_the_perfect_film": 1.3}, "number_over_+0.8_eV": {"here": 2, "at_the_same_sites_in_the_perfect_film": 3}}, "rough_addition_to_the_shifts_beside_the_defect_if_it_were_alone,_with_no_background_or_free_carriers,_as_a_point_charge_in_the_film's_calculated_static_permittivity_eV": 0.44, "mean_seconds_for_one_hole_on_16_vCPUs,_with_the_last_two_starting_from_r²SCAN's_orbitals": {"the start in PBEsol": 207, "r²SCAN": 358, "LAK": 401, "HSE06": 2456}, "run_times": ["r²SCAN ground state, with core levels and field gradients, in VASP, 2 runs (155 to 156 atoms): 548 to 633 s each on 16 vCPUs (AMD EPYC).", "single points with a core hole in r²SCAN, then LAK, then HSE06, in VASP, 2 runs (155 atoms): 3,002 to 3,844 s each on 16 vCPUs (AMD EPYC, Intel Xeon).", "LAK ground state, with core levels and field gradients, in VASP (155 atoms): 588 s on 16 vCPUs (AMD EPYC).", "HSE06 ground state, with core levels and field gradients, in VASP (155 atoms): 2,826 s on 16 vCPUs (Intel Xeon)."]}